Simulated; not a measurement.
{"formula": "Sr2Pt", "space_group": "Fm-3m", "property": "plasma frequency and Fermi velocity", "method": {"name": "r²SCAN", "program": "The DFT code and BoltzTraP2 26.3.1", "known_error": "In our tests on 28 metals, its plasma frequencies missed the measured ones by 13% in the median and were mostly too high, most of all in the magnets Fe and FeSn, at 1.7 and 2.6 times the measured."}, "notes": ["BoltzTraP2 interpolated the bands from 8436 irreducible k-points. The sums over the Fermi surface are at 300 K, without spin–orbit coupling. The plasma frequency is Drude's, unscreened. All electrons are taken to have one mean free path λ, which isn't calculated. Correlations that make electrons heavier are left out.", "The remaining notes are on the crystal's structure and ground state.", "The ground state's two gaps alone don't show whether spin–orbit coupling has inverted the bands."], "caution": "Some of these results are doubtful; see the notes after them.", "values": {"plasma_frequency_eV": 1.49, "rms_fermi_velocity_1e5_m_per_s": 5.35, "resistivity_times_mean_free_path_1e-16_ohm_m2": 122}, "structure": {"cell": {"a": 7.352}, "sites": [["Sr", "8c", 0.25, 0.25, 0.25], ["Pt", "4a", 0, 0, 0]], "relaxed_in": "r²SCAN", "starting_structure": "a calculated one from the Alexandria database"}, "ground_state": {"method": "r²SCAN", "program": "dft", "energy_above_hull_meV_per_atom": 0, "magnetic_order": "none"}, "notes_on_the_results": {"notes": ["On their own k-mesh, these sums have 0.099 states per eV and atom at the Fermi level.", "In this method it has few carriers, whose number rests on a slight overlap of the bands, so these figures are only rough."]}, "run_times": {"this_property": ["r²SCAN single point with band energies, 10 runs (3 atoms, 432 k-points): from 7 s (bands at 35 k-points) to 26 s (bands at 455 k-points) on 4 vCPUs (AMD EPYC), summing to 2.7 min.", "r²SCAN single point with band energies, 5 runs (3 atoms, 432 k-points): from 10 s (bands at 1,140 k-points) to 19 s (bands at 2,812 k-points) on 16 vCPUs (AMD EPYC), summing to 72 s.", "BoltzTraP2, band interpolation and Boltzmann transport, 6 runs (3 atoms, 3 bands): from 5 s (35 irreducible k-points) to 2.0 min (3,107 irreducible k-points) on 4 vCPUs (AMD EPYC), summing to 2.8 min.", "BoltzTraP2, band interpolation and Boltzmann transport (3 atoms, 3 bands, 8,436 irreducible k-points): 12 min on 32 vCPUs (Intel Xeon).", "Together these used 7.2 vCPU-hours."]}}